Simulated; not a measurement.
{"step": "SiHCl2* → SiHCl* + Cl*", "face": "hexagonal MoSi₂(10-11)", "about": "Part of a network of reactions for the thermal atomic layer deposition of MoSi2 on itself. The slab was cut from the crystal at rev-vdW-DF2's lattice (a = 4.612, c = 6.600 Å), and is 6.8 Å thick, with its lowest 45% of atoms held and Si outermost. In rev-vdW-DF2 it had the lowest surface energy, by only 0.7%, of 24 endings of 6 low-index faces that aren't polar, each in its smallest cell, at chemical potentials midway between those of the film's equilibria with its two neighbouring solids. In rev-vdW-DF2's tests of this slab with Cl, CO and an adatom, a finer k-mesh than the energies' moved an energy of adsorption by up to 0.02 eV (1.5%), a wider cell (where the site was the same) by 0.02 eV (1.3%), and more held layers by 0.03 eV (2.0%), where the percentages are of those energies' mean size. The solid MoSi2 of a cycle's reactions is the usual form, against which this one's static energy is +0.028 eV an atom in rev-vdW-DF2. The film is taken to be this form of the crystal, though it may grow in another, or be amorphous.", "method": "Plane-wave PAW DFT in our DFT code. rev-vdW-DF2 made the structures and vibrations, from starts that learned potentials proposed, and r²SCAN+rVV10, optB88-vdW and RPBE are single points on those structures. optB88-vdW is close kin to rev-vdW-DF2, so their agreement shows little, and RPBE has no dispersion, so it binds large fragments too weakly. A star marks what is adsorbed. Each fragment is alone in its cell on a clean face, where a film that grows is crowded and rough. Energies are electronic, with no zero-point energy unless they say so. The slab is Mo18Si42, with its lowest 27 atoms held, in a cell of 1.07 nm² by 22.5 Å, with a dipole correction. Its k-mesh is 2×2 shifted for structures and 3×3 for energies, which are extrapolated from a Gaussian smearing of 0.2 eV. Each energy had a search for lower electronic states. rev-vdW-DF2's also tested for a magnet, and the other methods have spin only where it found one. Wavenumbers are with the slab held still, so by the reduced mass the stretch of a bond to one of its atoms is too low, by up to about half where that atom is much the lighter. Reactants and products are each at their lowest found, and apart, from runs that aren't among those timed here. Atoms count as bonded within 1.22 times the sum of their covalent radii plus 0.1 Å, and hollows of different stacking aren't told apart.", "search": "The learned potential PET-MAD began 18 scans and 40 guesses with the bonds half made, and refined the lowest, which it also tried at 24 other places. Another learned potential climbed from 32 copies of the lowest tops. DFT tried 2 of the lowest paths, and a lower one may exist. Moves between sites and conformers are taken to be faster than the step. One calculator jumped between all these structures, which is the likely cause of any warning on its trajectory's energy.", "known_errors": ["Against 15 barriers of small molecules on Ru, Rh, Ir and NiAl, derived from measurements (three are those of functionals that match molecular beams, one of them RPBE), the mean absolute error was 0.41 eV (46% of the mean size) in rev-vdW-DF2, 0.50 (55%) in r²SCAN+rVV10, 0.35 (39%) in optB88-vdW and 0.16 (18%) in RPBE. On average rev-vdW-DF2 put the 7 from the gas 0.56 eV (77%) too low, the 5 splittings on the surface 0.29 eV (31%) too low and the 3 recombinations 0.28 eV (22%) too high. In rev-vdW-DF2, 29 differences between them of over 0.2 eV (0.87 on average) were 58% off, and 86% had the right sign. So rev-vdW-DF2 missed our pass mark (0.2 eV and 25%, with differences under 50% off and 85% right in sign). RPBE met it. Trends between faces are barely tested. No measured case had a halogen, a precursor or a large ligand, or was on Mo or a silicide.", "A random 162 steps were searched again on PET-MAD alone, about three times as hard and from another seed. In rev-vdW-DF2 its top was over 0.1 eV lower (about 14% of a typical barrier) in 24, and that much higher in 11. Only 10 of the lower ones were converged saddles that lead to the products, and those were at most 0.5 eV lower.", "As a test of the program alone, VASP made r²SCAN+rVV10 single points on the same structures for 1099 steps of smaller fragments without spin. Its barriers differed from our DFT code's by a mean 0.004 eV (0.6% of their mean size), and by at most 0.03."], "outcome": "The top is a saddle that was converged on DFT's forces, with a negative curvature along its mode. DFT relaxations from its two sides gave the structures before and after it. Those could stop at 0.05 eV/Å, so either may be a shelf and no true minimum.", "top_above_the_reactants_eV": {"rev-vdW-DF2": 0.04, "r²SCAN+rVV10": 0.06, "optB88-vdW": 0.05, "RPBE": 0.08, "range": "0.04 eV, of values near zero (0.02 eV without RPBE)"}, "reaction_energy_eV": {"rev-vdW-DF2": -0.72, "r²SCAN+rVV10": -0.86, "optB88-vdW": -0.73, "RPBE": -0.58, "range": "0.28 eV, 39% of their mean size (0.14 eV without RPBE)", "signs": "agree"}, "rates": {"about": "By transition-state theory, at kT/h over the highest in free energy of the top and the two sides, with no tunnelling, diffusion or count of equivalent paths. Where two fragments meet, a constant is per site, and is to be multiplied by both coverages. The adsorbate's atoms vibrate harmonically on a rigid slab, with imaginary modes and those under 50 cm⁻¹ raised to that, which understates the entropy of what is loosely bound.", "°C": [200, 300, 400], "forward": {"rev-vdW-DF2_zero_point_change_to_the_top_eV": -0.01, "rev-vdW-DF2_prefactor_over_the_top_at_300_°C_per_s": "1.4e+12", "log10_rate_constant_per_s": {"rev-vdW-DF2": [11.8, 11.9, 11.9], "r²SCAN+rVV10": [11.6, 11.7, 11.8], "optB88-vdW": [11.6, 11.7, 11.8], "RPBE": [11.4, 11.5, 11.6], "range": [0.4, 0.4, 0.3], "range_without_RPBE": [0.2, 0.2, 0.1]}}, "backward": {"rev-vdW-DF2_zero_point_change_to_the_top_eV": -0.01, "rev-vdW-DF2_prefactor_over_the_top_at_300_°C_per_s": "4.8e+12", "log10_rate_constant_per_s": {"rev-vdW-DF2": [4.7, 6.1, 7.1], "r²SCAN+rVV10": [2.9, 4.6, 5.8], "optB88-vdW": [4.4, 5.8, 6.9], "RPBE": [5.8, 7.0, 7.8], "range": [2.9, 2.4, 2.0], "range_without_RPBE": [1.8, 1.5, 1.3]}}}, "in_rev-vdW-DF2": {"apart": {"SiHCl2*": "Si to 1 Mo and 1 Si", "Cl*": "Cl to 1 Mo and 1 Si", "SiHCl*": "Si to 1 Mo and 1 Si"}, "along_the_path": {"before": {"eV_against_the_top_on_the_structures_mesh": -0.03, "parting_Cl1–Si2_Å": 2.15, "bonded": "Si to 1 Mo and 1 Si"}, "top": {"eV_against_the_top_on_the_structures_mesh": 0.0, "parting_Cl1–Si2_Å": 2.29, "bonded": "Cl to 1 Si; Si to 1 Mo and 1 Si"}, "after": {"eV_against_the_top_on_the_structures_mesh": -0.35, "parting_Cl1–Si2_Å": 3.55, "bonded": "Cl to 1 Si; Si to 1 Mo and 1 Si"}}, "at_the_top": {"bonds_to_the_slab_Å": {"Cl1–Si(s)": [2.6], "Si2–Mo(s)": [2.54], "Si2–Si(s)": [2.86]}, "own_bonds_Å": {"Cl1–Si2": 2.29, "Si2–H3": 1.51, "Si2–Cl4": 2.1}, "bader_charge_e": -0.39, "bader_charges_e": {"Cl1": -0.66, "Si2": 1.64, "H3": -0.63, "Cl4": -0.74}, "work_function_eV": {"clean": 5.07, "with_it": 5.38}, "d_band_centre_of_the_bonded_atoms_when_clean_eV": -0.1, "largest_move_of_a_slab_atom_Å": 0.22, "wavenumbers_cm-1": "22i 53 70 106 124 166 250 291 483 739 781 2010", "structure_Å": "Cl1 0.00 0.00 1.74; Si2 0.30 2.22 1.26; H3 1.69 2.17 1.85; Cl4 -0.74 3.09 2.85; Si(s) -0.61 -1.01 -0.58; Mo(s) 0.06 3.03 -1.14; Si(s) -2.20 1.70 -0.03"}}, "run_times": ["a search for a fragment's poses with the learned potential PET-MAD (64 atoms): 369 s on 16 vCPUs (AMD EPYC).", "a search for a step's saddles with the learned potential PET-MAD (64 atoms): 504 s on 16 vCPUs (AMD EPYC).", "rev-vdW-DF2 search for a saddle and its ends in our DFT code, with the learned potential PET-MAD choosing the steps (64 atoms): 251 s on 16 vCPUs (AMD EPYC).", "rev-vdW-DF2 relaxation of a slab in our DFT code (60 atoms): 35 s on 16 vCPUs (Intel Xeon).", "rev-vdW-DF2 single point on a slab in our DFT code, with a search for lower electronic states, 3 runs (60 to 64 atoms): 17 to 202 s each on 16 vCPUs (AMD EPYC, Intel Xeon).", "r²SCAN+rVV10 single point on a slab in our DFT code, with a search for lower electronic states, 2 runs (60 to 64 atoms): 61 to 302 s each on 16 vCPUs (AMD EPYC, Intel Xeon).", "optB88-vdW single point on a slab in our DFT code, with a search for lower electronic states, 2 runs (60 to 64 atoms): 30 to 101 s each on 16 vCPUs (AMD EPYC, Intel Xeon).", "RPBE single point on a slab in our DFT code, with a search for lower electronic states, 2 runs (60 to 64 atoms): 21 to 34 s each on 16 vCPUs (Intel Xeon).", "searches for saddles and their ends with a learned potential, and not DFT (64 atoms): 22 s on one shared H100.", "rev-vdW-DF2 force constants of an adsorbate by finite differences in our DFT code (64 atoms): 455 s on 16 vCPUs (Intel Xeon)."]}